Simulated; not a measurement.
{"title": "Selective deposition: binding and first reactions of SiH₃Cl [chlorosilane] on Si(100)-(2×1), with one Cl on each dimer atom", "notation": "A star marks what is bound to the surface.", "series": [{"series": "Selective deposition: SiH₃Cl [chlorosilane] on each surface", "what_changes": "the surface"}, {"series": "Selective deposition: each precursor on Si(100)-(2×1), with one Cl on each dimer atom", "what_changes": "the precursor"}], "method": {"slab": "The slab was cut from the bulk crystal, with 7 atomic layers and an H-capped back. The lowest 2 layers and their H are held. For this record DFT relaxed all but the 32 held atoms of the slab's 80 (Si₅₆H₁₆Cl₈), in a periodic cell of 10.87 by 10.87 Å at 90° (1.18 nm²) that is 27.5 Å high.", "dft": "Plane-wave PAW DFT, with a cutoff of 510 eV (around which the plane waves fade out), a 2×2 mesh of k-points shifted from Γ by 0.5 and 0.5 of a step, Gaussian smearing of 0.01 eV and a dipole correction. Each gas is one molecule in a box, at the same cutoff. Structures were converged on r²SCAN+rVV10's own forces, to 0.03 eV/Å unless a doubt says otherwise, by our optimiser, in which a learned potential only chooses the next point. Each energy is then a single point with a search for lower electronic states, magnetic ones included. The values in HSE06-D3(BJ), optB88-vdW, rev-vdW-DF2 and ωB97M-V are such single points on r²SCAN+rVV10's structures, and not those methods' own minima or saddles.", "search_for_poses": "Poses of the whole molecule were proposed by the learned potential PET-MAD-S 1.6.0 and another learned potential, from 208 starts and by brief heating. DFT relaxed 6 of the lowest. The bound state is the lowest that stayed whole, of those and of the reactions' own starts, and a lower one may exist.", "search_for_reactions": "The sorts of reaction were chosen by rule, from the molecule's groups and the face's sites. Each was searched with the potential PET-MAD (PET-MAD-S 1.6, learned from r²SCAN without spin), with D3(BJ) added, from many docked starts at a few sites of each kind and from the lowest poses, by climbing from half-made bonds and by driving them. A second search with a learned potential proposed further paths. DFT followed the likeliest paths of the likeliest sorts, going by their tops and by how firmly their products are held. A product is its own path's, and a lower one may lie at another site. A saddle has a negative curvature in DFT, and was followed down on both sides. No barrier was searched for between the gas, the bound state and a path's own start. A lower path, or another reaction altogether, may exist.", "warnings": "The optimiser's points go through the program's interface for dynamics, which can warn of a trajectory's energy whenever the search jumps to an unrelated structure. A real change of electronic state at a given structure shows against its single point, and is then listed as a doubt.", "states": "All of these are r²SCAN+rVV10's, unless a key names another method. An atom's number is its place in the cell, and a bonded neighbour is any atom within about 1.3 times the sum of the covalent radii, which at a saddle can be a mere contact. Energies count from the surface before the step, with any arriving gas far away. An imaginary wavenumber is from DFT's curvature along a direction that the optimiser's model gave, so its size is a lower limit. Bader's charges are left out where their basins were doubtful, and on a slab with covalent bonds between like atoms, where their signs can mislead. Löwdin's are on another scale, and are too positive by the electrons that their orbitals miss, as their mean shows. A slab's gap and edges are those of the whole thin slab at its k-points, surface states and underside included, so they aren't the material's own. Those points omit Γ, so they can overstate even the slab's gap, and serve only to compare states. Where a molecule has no bound empty level, its LUMO is a state of its box. The dipole is the whole cell's, and is positive where its positive end is on top. Lists of vibrations hold the other atoms still, and so can give a smaller imaginary one. Positions are those of the molecule and the atoms that hold it, with the vacuum along +z."}, "known_errors": ["This method's transition states missed our check against measurements: r²SCAN+rVV10 put 18 of 19, mostly of small molecules on silicon and metals, lower against the gas than experiments do, and was off by 0.38 eV on average (76% of their mean size, or 3.7 decades in a rate at 250 °C), and rev-vdW-DF2 by 0.30 eV (59%). A second check judged r²SCAN+rVV10's mean errors by pass marks that we fixed beforehand. Its measurements are mostly of small molecules, and its desorptions mostly of weakly bound ones, near 200 K. The 55 free-energy barriers to desorption from metals were 22% off, mostly too high, which passes, but is no better than guessing one value for all (rev-vdW-DF2 was 30% off, mostly too low, and misses). Without Au and Ag r²SCAN+rVV10's error is 32%, which would miss. The 31 on bare oxides and graphite were 18% off, which passes (rev-vdW-DF2 was 29% off, and misses). The 20 prefactors of desorption were 1.5 decades off, mostly too high, which only just passes, but is no better than guessing one value for all. The 16 free-energy barriers to a first reaction on metals were 26% off, mostly too low, which misses (rev-vdW-DF2 was 26% off, mostly too low, and misses). The 14 free-energy barriers to a layer's decomposition on metals were 51% off, mostly too high, which misses, and is no better than guessing one value for all (rev-vdW-DF2 was 50% off, and misses). The worst was four times too high, in a perfect layer that left its fragments no free site, and 3 more layers gave no value. The 10 chances that a precursor reacts at a collision were 4.2 decades off, too high in 8, which misses, and is no better than guessing one value for all (rev-vdW-DF2 was 4.0 decades off, too high in 8, and misses). About half of those references are our estimates from the dose that saturates a face, whereas the calculation is for its best site. The 12 chances that H₂ or CH₄ reacts at a collision with a metal were 1.6 decades off, too high in 12, which passes (rev-vdW-DF2 was 1.0 decades off, too high in 10, and passes). The 43 full layers' densities were 27% off, which misses. On metals the outcome was right for 42 of 43 molecules that react on heating, and 18 of 27 that leave whole, which misses. Another 5 of its slowest cases hadn't ended. No rate was checked for a precursor of Mo, Ru or Hf, on a native oxide, or for any precursor on a layer.", "In r²SCAN+rVV10, 39 bound states moved by 0.02 eV on average (1% of the binding), and by 0.2 eV at most. The tops of 34 fastest reactions moved by 0.11 eV (11% of the barrier): four were lower by 0.1 to 0.5 eV, and three were higher, the worst by 0.8 and 1.2 eV. Once a slower reaction's top fell by 0.5 eV, which made it the fastest. Both searches share their potentials and their rules for sites, so they can miss the same path.", "Outside the rates, energies are electronic ones, extrapolated to no smearing, with no zero-point, thermal or entropy terms and no spin–orbit coupling. They hold for this slab and coverage, and the slab's size wasn't varied for this case.", "The face is one ideal slab, without steps, defects or impurities other than any that its description names, and it carries one such molecule in each cell.", "These are calculated steps on ideal slabs, and no forecast of whether or where a film grows, even where the methods agree. A rule that we built on such steps called 22 of 50 published cases of selective deposition rightly (44%), where always saying “no selectivity” gets 25."], "binding": {"value": {"quantity": "adsorption energy, which is negative where it binds. With its sign turned it's the barrier to desorption, if none lies in the way of adsorption", "eV": {"r²SCAN+rVV10": -0.2, "HSE06-D3(BJ)": -0.25, "optB88-vdW": -0.27, "rev-vdW-DF2": -0.19, "ωB97M-V": -0.23}, "agreement": "The slab's 5 methods with dispersion agree on the sign, and span 0.08 eV, or 40% of r²SCAN+rVV10's value."}, "relaxed_poses_above_the_lowest_in_r²SCAN+rVV10_eV": "0.00, 0.00, 0.00, 0.01, 0.01, 0.01. These are the relaxations' own energies, before any search for a lower magnetic state.", "held_by": "no bond or hydrogen bond, going by distances", "shortest_distances_Å": {"its Si to the face's Cl": 3.65}, "states": {"the surface alone": {"bonded_neighbours_Å": {"Cl73": "Si49 2.06"}, "loewdin_charges_e": {"Cl73": -0.2, "mean of all atoms": 0.04}, "gap_eV": {"r²SCAN+rVV10": 1.5, "HSE06-D3(BJ)": 1.95}, "band_edges_from_the_vacuum_eV": {"r²SCAN+rVV10": {"highest_filled": -6.22, "lowest_empty": -4.71}, "HSE06-D3(BJ)": {"highest_filled": -6.55, "lowest_empty": -4.6}}, "dipole_e_Å": -0.66}, "the free molecule": {"bonded_neighbours_Å": {"Si81": "H82 1.48, H84 1.48, H83 1.48, Cl85 2.05", "Cl85": "Si81 2.05"}, "loewdin_charges_e": {"Si81": 0.8, "Cl85": -0.26, "mean of all atoms": 0.06}, "homo_lumo_gap_eV": {"r²SCAN+rVV10": 7.31, "HSE06-D3(BJ)": 7.87}}, "the bound molecule": {"bonded_neighbours_Å": {"Cl73": "Si49 2.06", "Si81": "H84 1.48, H82 1.48, H83 1.48, Cl85 2.06", "Cl85": "Si81 2.06"}, "loewdin_charges_e": {"Cl73": -0.19, "Si81": 0.78, "Cl85": -0.27, "mean of all atoms": 0.04}, "gap_eV": {"r²SCAN+rVV10": 1.5, "HSE06-D3(BJ)": 1.95}, "dipole_e_Å": -0.68}}, "vibrations": {"method": "r²SCAN+rVV10, harmonic, with imaginary wavenumbers written as negative", "moving_atoms": "H3ClSi", "zero_point_energy_less_the_reactants_eV": 0.02, "wavenumbers_per_cm": [2265, 2253, 2242, 952, 946, 938, 661, 658, 536, 124, 66, 47, 42, 22, 15]}, "positions_Å": "Si49 3.22 4.94 14.93; Cl73 2.70 5.46 16.85; Si81 2.63 3.49 19.92; H82 3.80 4.39 19.83; H83 2.67 2.73 21.19; H84 2.59 2.58 18.77; Cl85 0.92 4.64 19.92"}, "reactions": [{"sort": "a swap of its H for the face's Cl", "equation": "Cl* + SiH₃Cl → H* + SiH₂Cl₂", "reacting_bonds": {"where_the_path's_search_began": "in place of a Cl atom bonded to one Si", "bonds_to_form": ["Si81–Cl76", "H83–Si52"], "bonds_to_break": ["Cl76–Si52", "Si81–H83"]}, "outcome": "One saddle was found on the path.", "clusters": "A value “on a cluster” is the slab's in ωB97M-V, plus the named method's less ωB97M-V's on H12Cl2Si5, which is cut from each structure around the reacting atoms, with H on its 9 cut bonds. A gas is its own cluster. Those runs are the DFT code's, all-electron and scalar-relativistic, with the functionals in x2c-TZVPPall with added diffuse functions, and with no counterpoise correction. CCSD(T) is on restricted Hartree–Fock orbitals, with a frozen core and frozen natural orbitals, in x2c-TZVPPall, and MP2 adds the step to x2c-QZVPPall with diffuse functions, without extrapolating. Whatever the cluster leaves out, such as most of a molecule's binding by dispersion, stays the hybrid's. As a test of the cut, the change from r²SCAN+rVV10 to ωB97M-V in the barrier differs by 0.09 eV between cluster and slab, or 6% of that value.", "values": [{"quantity": "barrier, from the bound molecule to the highest saddle", "eV": {"r²SCAN+rVV10": 1.52, "HSE06-D3(BJ)": 1.45, "optB88-vdW": 1.45, "rev-vdW-DF2": 1.41, "ωB97M-V": 1.54}, "agreement": "The slab's 5 methods with dispersion span 0.13 eV, or 9% of r²SCAN+rVV10's value."}, {"quantity": "energy of the highest saddle, from the reactants apart", "eV": {"r²SCAN+rVV10": 1.32, "CCSD(T) on a cluster": 1.41, "HSE06-D3(BJ)": 1.2, "optB88-vdW": 1.18, "rev-vdW-DF2": 1.22, "ωB97M-V": 1.31}, "agreement": "The slab's 5 methods with dispersion agree on the sign, and span 0.14 eV, or 11% of r²SCAN+rVV10's value."}, {"quantity": "reaction energy with all the products on the surface, from the reactants apart", "eV": {"r²SCAN+rVV10": -0.36, "CCSD(T) on a cluster": -0.4, "HSE06-D3(BJ)": -0.39, "optB88-vdW": -0.4, "rev-vdW-DF2": -0.33, "ωB97M-V": -0.39}, "agreement": "The slab's 5 methods with dispersion agree on the sign, and span 0.07 eV, or 19% of r²SCAN+rVV10's value."}, {"quantity": "reaction energy with the by-product in the gas, from the reactants apart", "eV": {"r²SCAN+rVV10": -0.1, "CCSD(T) on a cluster": -0.1, "HSE06-D3(BJ)": -0.04, "optB88-vdW": -0.03, "rev-vdW-DF2": -0.07, "ωB97M-V": -0.08}, "agreement": "The slab's 5 methods with dispersion agree on the sign, and span 0.07 eV, about a value near zero."}, {"quantity": "desorption energy of the by-product, which includes the surface's relaxation afterwards, with no barrier searched for", "eV": {"r²SCAN+rVV10": 0.26, "CCSD(T) on a cluster": 0.3, "HSE06-D3(BJ)": 0.35, "optB88-vdW": 0.37, "rev-vdW-DF2": 0.26, "ωB97M-V": 0.31}, "agreement": "The slab's 5 methods with dispersion agree on the sign, and span 0.11 eV, or 42% of r²SCAN+rVV10's value."}], "states": [{"state": "the path's start", "is": "a minimum", "energy_eV": -0.16, "lengths_Å": {"Si81–Cl76": 3.6, "H83–Si52": 3.89, "Cl76–Si52": 2.06, "Si81–H83": 1.47}, "bonded_neighbours_Å": {"Si52": "Cl76 2.06, Si43 2.36, Si44 2.36, Si49 2.43", "Cl76": "Si52 2.06", "Si81": "H83 1.47, H82 1.48, H84 1.48, Cl85 2.06", "H83": "Si81 1.47"}, "loewdin_charges_e": {"Si52": 0.37, "Cl76": -0.2, "Si81": 0.77, "H83": -0.1, "mean of all atoms": 0.04}, "gap_eV": {"r²SCAN+rVV10": 1.5, "HSE06-D3(BJ)": 1.95}, "dipole_e_Å": -0.81}, {"state": "the saddle", "is": "a saddle", "energy_eV": 1.32, "lengths_Å": {"Si81–Cl76": 2.44, "H83–Si52": 1.63, "Cl76–Si52": 2.73, "Si81–H83": 1.66}, "angles_deg": {"Si52–Cl76–Si81": 73, "H83–Si81–Cl76": 77, "Cl76–Si52–H83": 69, "Si81–H83–Si52": 139}, "imaginary_wavenumber_per_cm": 93, "bonded_neighbours_Å": {"Si52": "H83 1.63, Si43 2.34, Si44 2.34, Si49 2.42", "Cl76": "Si81 2.44", "Si81": "H82 1.47, H84 1.47, H83 1.66, Cl85 2.08, Cl76 2.44", "H83": "Si52 1.63, Si81 1.66"}, "loewdin_charges_e": {"Si52": 0.31, "Cl76": -0.39, "Si81": 0.9, "H83": -0.11, "mean of all atoms": 0.04}, "gap_eV": {"r²SCAN+rVV10": 1.47, "HSE06-D3(BJ)": 1.92}, "dipole_e_Å": -0.61}, {"state": "the path's end", "is": "a minimum", "energy_eV": -0.36, "lengths_Å": {"Si81–Cl76": 2.04, "H83–Si52": 1.49, "Cl76–Si52": 4.72, "Si81–H83": 3.43}, "bonded_neighbours_Å": {"Si52": "H83 1.49, Si43 2.36, Si44 2.36, Si49 2.41", "Cl76": "Si81 2.04", "Si81": "H82 1.47, H84 1.47, Cl85 2.04, Cl76 2.04", "H83": "Si52 1.49"}, "loewdin_charges_e": {"Si52": 0.16, "Cl76": -0.24, "Si81": 0.95, "H83": -0.03, "mean of all atoms": 0.04}, "gap_eV": {"r²SCAN+rVV10": 1.53, "HSE06-D3(BJ)": 1.97}, "dipole_e_Å": -0.52}, {"state": "the surface after the step", "is": "a minimum", "lengths_Å": {"H83–Si52": 1.49}, "bonded_neighbours_Å": {"Si52": "H83 1.49, Si43 2.36, Si44 2.36, Si49 2.41", "H83": "Si52 1.49"}, "loewdin_charges_e": {"Si52": 0.16, "H83": -0.02, "mean of all atoms": 0.04}, "gap_eV": {"r²SCAN+rVV10": 1.53, "HSE06-D3(BJ)": 1.97}, "band_edges_from_the_vacuum_eV": {"r²SCAN+rVV10": {"highest_filled": -6.16, "lowest_empty": -4.63}, "HSE06-D3(BJ)": {"highest_filled": -6.49, "lowest_empty": -4.51}}, "dipole_e_Å": -0.61}, {"state": "the leaving gas", "is": "a molecule of SiH₂Cl₂", "lengths_Å": {"Si81–Cl76": 2.04}, "bonded_neighbours_Å": {"Cl76": "Si81 2.04", "Si81": "H82 1.47, H84 1.47, Cl85 2.04, Cl76 2.04"}, "loewdin_charges_e": {"Cl76": -0.24, "Si81": 0.97, "mean of all atoms": 0.07}, "homo_lumo_gap_eV": {"r²SCAN+rVV10": 7.38, "HSE06-D3(BJ)": 8.02}}], "vibrations_at_its_top": {"method": "r²SCAN+rVV10, harmonic, with imaginary wavenumbers written as negative", "moving_atoms": "H3Cl2Si2", "zero_point_energy_less_the_reactants_eV": 0.01, "wavenumbers_per_cm": [2323, 2277, 1666, 1123, 914, 866, 772, 627, 477, 392, 359, 307, 276, 216, 191, 132, 103, 67, 52, 38, -81]}, "positions_Å": {"the saddle": "Si43 3.98 1.43 13.69; Si44 6.75 4.15 13.74; Si49 3.19 4.97 14.91; Si52 4.89 3.25 14.85; Cl76 6.21 1.05 15.77; Si81 5.90 2.53 17.68; H82 5.19 1.41 18.30; H83 5.03 3.28 16.48; H84 7.36 2.66 17.63; Cl85 5.36 4.14 18.89", "the surface after the step": "Si43 4.01 1.44 13.72; Si44 6.72 4.14 13.72; Si49 3.23 4.92 14.94; Si52 4.94 3.21 14.96; H83 5.30 2.85 16.36"}}, {"sort": "scission of its Si–Cl bond", "equation": "SiH₃Cl → SiH₃* + Cl*, opening one of the face's Si–Si bonds", "reacting_bonds": {"where_the_path's_search_began": "with the molecule's Si brought to a Si atom bonded to one Cl and three Si, and its Cl to a Si atom bonded to one Cl and three Si, across the bond between those", "bonds_to_form": ["Si81–Si49", "Cl85–Si52"], "bonds_to_break": ["Si81–Cl85", "Si49–Si52"]}, "outcome": "One saddle was found on the path.", "values": [{"quantity": "barrier, from the bound molecule to the highest saddle", "eV": {"r²SCAN+rVV10": 2.88, "HSE06-D3(BJ)": 2.82, "optB88-vdW": 2.82, "rev-vdW-DF2": 2.72, "ωB97M-V": 2.95}, "agreement": "The slab's 5 methods with dispersion span 0.23 eV, or 8% of r²SCAN+rVV10's value."}, {"quantity": "energy of the highest saddle, from the reactants apart", "eV": {"r²SCAN+rVV10": 2.69, "HSE06-D3(BJ)": 2.56, "optB88-vdW": 2.55, "rev-vdW-DF2": 2.53, "ωB97M-V": 2.72}, "agreement": "The slab's 5 methods with dispersion agree on the sign, and span 0.19 eV, or 7% of r²SCAN+rVV10's value."}, {"quantity": "reaction energy with all the products on the surface, from the reactants apart", "eV": {"r²SCAN+rVV10": 1.6, "HSE06-D3(BJ)": 1.47, "optB88-vdW": 1.43, "rev-vdW-DF2": 1.5, "ωB97M-V": 1.41}, "agreement": "The slab's 5 methods with dispersion agree on the sign, and span 0.19 eV, or 12% of r²SCAN+rVV10's value."}], "states": [{"state": "the saddle", "is": "a saddle", "energy_eV": 2.69, "lengths_Å": {"Si81–Si49": 2.56, "Cl85–Si52": 2.38, "Si81–Cl85": 2.4, "Si49–Si52": 2.94}, "angles_deg": {"Cl85–Si81–Si49": 83, "Si52–Si49–Si81": 60, "Si81–Cl85–Si52": 71, "Si49–Si52–Cl85": 76}, "imaginary_wavenumber_per_cm": 183, "bonded_neighbours_Å": {"Si49": "Cl73 2.10, Si48 2.34, Si41 2.37, Si81 2.56", "Si52": "Cl76 2.09, Cl85 2.38, Si44 2.35, Si43 2.42", "Si81": "H83 1.47, H82 1.48, H84 1.49, Cl85 2.40, Si49 2.56", "Cl85": "Si52 2.38, Si81 2.40"}, "loewdin_charges_e": {"Si49": 0.3, "Si52": 0.53, "Si81": 0.6, "Cl85": -0.21, "mean of all atoms": 0.04}, "gap_eV": {"r²SCAN+rVV10": 1.43, "HSE06-D3(BJ)": 1.89}, "dipole_e_Å": -0.52}, {"state": "the path's end", "is": "a minimum", "energy_eV": 1.6, "lengths_Å": {"Si81–Si49": 2.36, "Cl85–Si52": 2.07, "Si81–Cl85": 2.98, "Si49–Si52": 4.01}, "bonded_neighbours_Å": {"Si49": "Cl73 2.14, Si81 2.36, Si41 2.37, Si48 2.43", "Si52": "Cl76 2.05, Cl85 2.07, Si44 2.33, Si43 2.35", "Si81": "H82 1.48, H83 1.48, H84 1.48, Si49 2.36", "Cl85": "Si52 2.07"}, "loewdin_charges_e": {"Si49": 0.33, "Si52": 0.64, "Si81": 0.44, "Cl85": -0.17, "mean of all atoms": 0.04}, "gap_eV": {"r²SCAN+rVV10": 1.55, "HSE06-D3(BJ)": 2.0}, "dipole_e_Å": -0.52}]}], "rates": {"about": "Rates are by transition-state theory, from each named method's energies on r²SCAN+rVV10's structures, with a value for each temperature. The spread is the range of the methods' logarithms. rev-vdW-DF2 and optB88-vdW are close kin, so their agreement shows little. Gases are ideal, with their translation, rigid rotation, symmetry number and spin. Calculated vibrations are r²SCAN+rVV10's harmonic ones, of the whole molecule and of the surface's light atoms that it engages. A small imaginary one counts as real, and any under 50 cm⁻¹ is raised to that. Estimated vibrations come from a rule of ours, which turns a gas's rigid motions into soft vibrations and is fitted to calculated ones, so their prefactors are only typical ones. On 919 calculated states, most of them outside that fit, it misses the free energy's thermal part by 12% on average (about 13-fold in a rate at 280 °C), and by far more with bulky ligands, so it's shifted to match a like calculated state where there is one. Every site is taken to cover 0.2 nm², to match the calculated one, to ignore its neighbours and to trap each molecule that strikes it while it's empty. Desorption follows from that by detailed balance. “At once” marks a constant over kT/h, about 10¹³ s⁻¹, where this theory fails and no spread is given. A reaction's rate is how fast an unreacted site is converted for good, if that were its only reaction. A product can fall back until its by-product leaves, or until a further step uses it up, which is assumed to take a second. Only the time that a site spends unreacted is counted, so a rate can exceed that step's. The rate includes the wait for a molecule, so it can't exceed the collisions, and methods that all reach that limit may still differ on the barrier. Tunnelling, other conformers and a weakly bound molecule's free gliding are left out, so the spread isn't the whole error. These are single steps on an ideal face, and not rates of growth.", "celsius": [150, 250, 350, 450], "gas_pressure_Pa": 10, "log10_collisions_with_a_site_per_second": [4.5, 4.5, 4.4, 4.4], "the_whole_molecule": {"vibrations": "calculated", "entropy_of_adsorption_J_per_mol_K_at_250_C_and_1_bar": -124, "desorption": {"log10_rate_constant_per_second": {"r²SCAN+rVV10": ["at once", "at once", "at once", "at once"], "rev-vdW-DF2": ["at once", "at once", "at once", "at once"], "optB88-vdW": [12.8, "at once", "at once", "at once"], "HSE06-D3(BJ)": ["at once", "at once", "at once", "at once"], "ωB97M-V": ["at once", "at once", "at once", "at once"]}}, "log10_share_of_sites_taken_if_it_did_not_react": {"r²SCAN+rVV10": [-9.2, -9.4, -9.6, -9.7], "rev-vdW-DF2": [-9.3, -9.5, -9.7, -9.7], "optB88-vdW": [-8.3, -8.7, -9.0, -9.2], "HSE06-D3(BJ)": [-8.5, -8.9, -9.1, -9.3], "ωB97M-V": [-8.8, -9.1, -9.3, -9.4], "spread": [1.0, 0.8, 0.7, 0.5]}}, "reactions": [{"equation": "Cl* + SiH₃Cl → H* + SiH₂Cl₂", "vibrations": "calculated", "over_its_transition_state_from_the_bound_molecule": {"log10_prefactor_per_second_at_250_C": 11.1, "arrhenius_activation_energy_eV_at_250_C": {"r²SCAN+rVV10": 1.49, "rev-vdW-DF2": 1.38, "optB88-vdW": 1.42, "HSE06-D3(BJ)": 1.43, "ωB97M-V": 1.52}, "log10_rate_constant_per_second": {"r²SCAN+rVV10": [-6.7, -3.3, -1.0, 0.7], "rev-vdW-DF2": [-5.4, -2.2, -0.1, 1.5], "optB88-vdW": [-5.9, -2.6, -0.4, 1.2], "HSE06-D3(BJ)": [-5.9, -2.7, -0.5, 1.1], "ωB97M-V": [-7.0, -3.5, -1.2, 0.5], "spread": [1.6, 1.3, 1.1, 1.0]}}, "log10_reverse_rate_constant_per_second": {"r²SCAN+rVV10": [-8.2, -4.4, -1.8, 0.1], "rev-vdW-DF2": [-6.6, -3.1, -0.7, 1.0], "optB88-vdW": [-7.0, -3.4, -1.0, 0.7], "HSE06-D3(BJ)": [-7.1, -3.5, -1.1, 0.7], "ωB97M-V": [-8.4, -4.6, -2.0, -0.1], "spread": [1.8, 1.5, 1.3, 1.1]}, "desorption_of_its_by_product": {"log10_rate_constant_per_second": {"r²SCAN+rVV10": ["at once", "at once", "at once", "at once"], "rev-vdW-DF2": ["at once", "at once", "at once", "at once"], "optB88-vdW": [12.2, 12.8, "at once", "at once"], "HSE06-D3(BJ)": [12.5, 13.0, "at once", "at once"], "ωB97M-V": ["at once", "at once", "at once", "at once"]}}, "log10_chance_that_a_colliding_molecule_reacts_before_it_leaves": {"r²SCAN+rVV10": [-20.4, -17.2, -15.0, -13.4], "rev-vdW-DF2": [-19.2, -16.2, -14.2, -12.7], "optB88-vdW": [-18.7, -15.8, -13.8, -12.4], "HSE06-D3(BJ)": [-18.9, -16.0, -14.0, -12.5], "ωB97M-V": [-20.2, -17.1, -14.9, -13.3], "spread": [1.7, 1.4, 1.2, 1.0]}, "log10_rate_per_site_per_second_if_it_were_the_only_reaction": {"r²SCAN+rVV10": [-15.9, -12.7, -10.6, -9.0], "rev-vdW-DF2": [-14.7, -11.8, -9.8, -8.3], "optB88-vdW": [-14.2, -11.3, -9.4, -8.0], "HSE06-D3(BJ)": [-14.4, -11.5, -9.6, -8.1], "ωB97M-V": [-15.7, -12.6, -10.5, -8.9], "spread": [1.7, 1.4, 1.2, 1.0]}}, {"equation": "SiH₃Cl → SiH₃* + Cl*, opening one of the face's Si–Si bonds", "note": "By r²SCAN+rVV10 at 250 °C its product mostly falls back, so its rate rests on the assumed further step, and would be higher if that is quicker.", "vibrations": "calculated and estimated", "over_its_transition_state_from_the_bound_molecule": {"log10_prefactor_per_second_at_250_C": 11.1, "log10_rate_constant_per_second": {"r²SCAN+rVV10": [-23.6, -17.0, -12.5, -9.2], "rev-vdW-DF2": [-21.6, -15.4, -11.1, -8.0], "optB88-vdW": [-22.9, -16.4, -12.0, -8.8], "HSE06-D3(BJ)": [-22.8, -16.3, -11.9, -8.7], "ωB97M-V": [-24.4, -17.6, -13.0, -9.7], "spread": [2.8, 2.2, 1.9, 1.7]}}, "log10_rate_per_site_per_second_if_it_were_the_only_reaction": {"r²SCAN+rVV10": [-33.1, -29.0, -26.4, -24.5], "rev-vdW-DF2": [-31.7, -28.0, -25.6, -23.8], "optB88-vdW": [-31.3, -27.4, -25.0, -23.3], "HSE06-D3(BJ)": [-31.6, -27.7, -25.3, -23.6], "ωB97M-V": [-33.2, -27.3, -24.8, -23.2], "spread": [1.9, 1.7, 1.6, 1.3]}}]}, "run_times": ["placing of the adsorbate's starts, by geometry alone: 2 s on 4 vCPUs (AMD EPYC).", "relaxations with a learned potential, and not DFT, 2 runs (85 atoms): 2 to 17 s each on one shared H100.", "anneals by molecular dynamics, and relaxations with a learned potential, and not DFT, 3 runs (80 to 85 atoms): 8 to 55 s each on one shared H100.", "search for poses with the learned potential PET-MAD-S 1.6.0 and D3 (85 atoms): 904 s on 16 vCPUs (AMD EPYC).", "r²SCAN+rVV10 relaxation, with the learned potential PET-MAD choosing the steps, 11 runs (80 to 85 atoms): 33 to 128 s each on 16 vCPUs (AMD EPYC, Intel Xeon).", "r²SCAN+rVV10 single point, with a search for lower electronic states, 12 runs (80 to 85 atoms): 48 to 207 s each on 16 vCPUs (AMD EPYC, Intel Xeon).", "r²SCAN+rVV10 relaxation of a molecule in the DFT code, with the learned potential PET-MAD choosing the steps, 2 runs (5 atoms): 48 to 52 s each on 8 vCPUs (Intel Xeon).", "r²SCAN+rVV10 single point of a molecule in the DFT code, with a search for lower electronic states, 2 runs (5 atoms): 47 to 69 s each on 8 vCPUs (Intel Xeon).", "search for the step's paths with the learned potential PET-MAD and D3(BJ), 2 runs (85 atoms): 1,497 to 4,022 s each on 16 vCPUs (AMD EPYC).", "first guesses at the step's saddles with the learned potential PET-MAD and D3(BJ), 2 runs (85 atoms): 160 to 237 s each on 16 vCPUs (AMD EPYC, Intel Xeon).", "searches for saddles and their ends with a learned potential, and not DFT, 6 runs (85 atoms): 9 to 297 s each on one shared H100.", "turning groups about their bonds, with no energies, 2 runs: 4 s each on 4 vCPUs (AMD EPYC).", "checks of the proposed structures with the learned potential PET-MAD and D3(BJ), 2 runs (85 atoms): 95 to 96 s each on 8 vCPUs (AMD EPYC).", "r²SCAN+rVV10 search for saddles and their ends in the DFT code, with the learned potential PET-MAD choosing the steps, 2 runs (85 atoms): 395 to 1,877 s each on 32 vCPUs (AMD EPYC).", "rev-vdW-DF2 single point of a molecule in the DFT code, with a search for lower electronic states, 2 runs (5 atoms): 24 to 33 s each on 8 vCPUs (AMD EPYC, Intel Xeon).", "optB88-vdW single point of a molecule in the DFT code, with a search for lower electronic states, 2 runs (5 atoms): 21 to 33 s each on 8 vCPUs (AMD EPYC, Intel Xeon).", "HSE06-D3(BJ) single point of a molecule in the DFT code, with a search for lower electronic states, 2 runs (5 atoms): 24 to 35 s each on 8 vCPUs (AMD EPYC, Intel Xeon).", "ωB97M-V single point of a molecule in the DFT code, with a search for lower electronic states, 2 runs (5 atoms): 72 to 74 s each on 8 vCPUs (AMD EPYC, Intel Xeon).", "rev-vdW-DF2 single point, with a search for lower electronic states, 2 runs (80 to 85 atoms): 36 to 88 s each on 16 vCPUs (AMD EPYC).", "optB88-vdW single point, with a search for lower electronic states, 2 runs (80 to 85 atoms): 88 to 174 s each on 16 vCPUs (Intel Xeon).", "HSE06-D3(BJ) single point, with a search for lower electronic states, 2 runs (80 to 85 atoms): 288 to 486 s each on 16 vCPUs (Intel Xeon).", "ωB97M-V single point, with a search for lower electronic states, 2 runs (80 to 85 atoms): 754 to 2,027 s each on 16 vCPUs (AMD EPYC, Intel Xeon).", "rev-vdW-DF2 single points on 4 structures in the DFT code, with a search for lower electronic states (85 atoms): 222 s on 16 vCPUs (Intel Xeon).", "optB88-vdW single points on 4 structures in the DFT code, with a search for lower electronic states (85 atoms): 156 s on 16 vCPUs (AMD EPYC).", "HSE06-D3(BJ) single points on 4 structures in the DFT code, with a search for lower electronic states (85 atoms): 1,889 s on 16 vCPUs (Intel Xeon).", "ωB97M-V single points on 4 structures in the DFT code, with a search for lower electronic states (85 atoms): 6,322 s on 16 vCPUs (Intel Xeon).", "rev-vdW-DF2 single points on 3 structures in the DFT code, with a search for lower electronic states (85 atoms): 201 s on 16 vCPUs (AMD EPYC).", "optB88-vdW single points on 3 structures in the DFT code, with a search for lower electronic states (85 atoms): 275 s on 16 vCPUs (Intel Xeon).", "HSE06-D3(BJ) single points on 3 structures in the DFT code, with a search for lower electronic states (85 atoms): 851 s on 16 vCPUs (AMD EPYC).", "ωB97M-V single points on 3 structures in the DFT code, with a search for lower electronic states (85 atoms): 3,245 s on 16 vCPUs (AMD EPYC).", "r²SCAN+rVV10 force constants by finite differences in the DFT code, 5 runs (80 to 85 atoms): 298 to 1,054 s each on 16 vCPUs (AMD EPYC, Intel Xeon).", "r²SCAN+rVV10 force constants by finite differences in the DFT code, 2 runs (5 atoms): 81 to 211 s each on 8 vCPUs (AMD EPYC, Intel Xeon).", "single points of a molecule or a capped cluster in HSE06-D3(BJ), ωB97M-V, r²SCAN+rVV10, in a triple-zeta basis, in the DFT code, 7 runs (5 to 19 atoms): 9 to 40 s each on 8 vCPUs (AMD EPYC, Intel Xeon).", "CCSD(T) of a molecule or a capped cluster in a triple-zeta basis, with MP2 in a quadruple-zeta one, in the DFT code, 4 runs (5 to 14 atoms): 14 to 102 s each on 8 vCPUs (AMD EPYC, Intel Xeon).", "CCSD(T) of a molecule or a capped cluster in a triple-zeta basis, with MP2 in a quadruple-zeta one, in the DFT code, 3 runs (19 atoms): 102 to 150 s each on 16 vCPUs (Intel Xeon)."]}